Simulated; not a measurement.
{"formula": "MgV5O10", "space_group": "P1", "property": "band gap", "method": {"name": "HSE06, without phonons or spin–orbit coupling", "program": "dft", "known_error": "In our tests on seven magnetic oxides of Ti or V, HSE06's gap was 0.9 to 2.2 eV wider than the measured one."}, "notes": ["The least direct gap is taken within one spin.", "HSE06's band edges were sought on its k-mesh, at points where the ground state's bands lie at or near their edges, and where its own levels pointed to a narrower gap. So a place that symmetry doesn't fix is usually taken from those bands, and is only rough.", "HSE06 can hold up moments and open a false gap in a compound that is really a metal, as many with one d electron or a mixed valence are.", "Coordinates of k are in the reciprocal axes of the conventional cell.", "The remaining notes are on the crystal's structure and ground state.", "r²SCAN+U can choose the wrong magnetic order, or give one to a crystal that really has none."], "values": {"band_gap_eV": 1.7, "gap_type": "indirect", "valence_top_at": "zone-boundary point k = (0, 0.5, 0)", "conduction_bottom_at": "near k = (0.27, 0.45, 0.63)", "least_direct_gap_eV": 1.88, "least_direct_gap_at": "zone-boundary point k = (0, 0.5, 0)", "sizes_of_the_largest_moments_within_atomic_spheres_μB": {"V": 1.49}}, "structure": {"cell": {"a": 5.267, "b": 5.523, "c": 7.22, "alpha": 78.64, "beta": 69.79, "gamma": 62.59}, "sites": [["Mg", "1a", 0, 0, 0], ["V", "1a", 0.1408, 0.5162, 0.8215], ["V", "1a", 0.4001, 0.0612, 0.2261], ["V", "1a", 0.5473, 0.557, 0.0556], ["V", "1a", 0.7141, 0.5426, 0.6037], ["V", "1a", 0.832, 0.0342, 0.4527], ["O", "1a", 0.0336, 0.2451, 0.4356], ["O", "1a", 0.2005, 0.8476, 0.2256], ["O", "1a", 0.3011, 0.2998, 0.0416], ["O", "1a", 0.3668, 0.7194, 0.8391], ["O", "1a", 0.5135, 0.3274, 0.625], ["O", "1a", 0.6008, 0.816, 0.4351], ["O", "1a", 0.6705, 0.2284, 0.2254], ["O", "1a", 0.7626, 0.771, 0.0335], ["O", "1a", 0.9016, 0.3361, 0.8277], ["O", "1a", 0.9427, 0.7607, 0.6206]], "relaxed_in": "r²SCAN+U (U = 1 eV on V)", "starting_structure": "a calculated one from the Materials Project"}, "ground_state": {"method": "r²SCAN+U", "program": "dft", "energy_above_hull_meV_per_atom": 68, "band_gap_eV": 0.63, "magnetic_order": "ferromagnetic"}, "notes_on_the_results": {"notes": ["Both edges belong to the majority spin."]}, "run_times": {"this_property": ["HSE06 single point with band energies (16 atoms, 48 k-points, bands at 8 k-points, spin-polarised): 1.7 min on 16 vCPUs (AMD EPYC)."]}}